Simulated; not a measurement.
{"formula": "As2Se3", "space_group": "C2/m", "property": "a dopant's or impurity's charge states, levels and formation energy", "of": {"defect": "P on Se's site", "site": ["Se", "4i", 0.2728, 0, 0.3345]}, "series": ["Guests on Se's site in As2Se3 (C2/m)", "P on Se's site in different crystals"], "results": {"r²SCAN+rVV10": {"method": {"name": "r²SCAN+rVV10 supercell at one k-point, searched from several starting structures in PBEsol, corrected for its size, and set against HSE06's band edges, with the energies of the states that are stable or nearly so from a larger supercell of 100 atoms at four k-points", "program": "VASP 6.6.1 for the supercells and the alignment of the band edges, and our DFT code for the host's permittivities, gap in HSE06 and competing phases, with our own scripts for the search, the relaxations and the size correction", "known_error": "As it's run here, 23 levels of single acceptors were 0.20 eV from measured ones on average, or 48% of their mean depth, and mostly too deep. It gave no value for 1 more, which may be the harder ones. For impurities of all sorts it missed our pass mark in Ge, since it lacked over a fifth of the levels and it often mistook the change from one guest to another: 29 levels were 24% of the gap off on average, and mostly too high. The tests of the method as it's run here weren't blind: the calculation, and our rules for which values count, were refined after results on those cases had been seen, though nothing was fitted to them. With earlier builds and no larger supercell, a blind test missed our pass mark on 15 acceptors, whose depths were 0.20 eV from measured ones on average (75% of the mean depth), and mostly too large. Formation energies were checked only for 8 interstitial 3d metals in Si, and were 0.43 eV (16%) from measured ones on average, and mostly too low.", "formation_energies": "They are VASP's, all lowered by 0.01 eV, which is our DFT code's difference from it on single points at a charge of −1, each with its own elements. That is because VASP's PAW files here are lighter."}, "values": {"host_band_gap_in_HSE06_eV": 1.06, "stable_charges": [1, -1], "transition_levels": [{"charges": "+1/-1", "above_valence_band_eV": 0.16, "below_conduction_band_eV": 0.9}], "formation_energy_with_fermi_level_at_valence_band_top_eV": {"+1": 0.75, "-1": 1.07}, "formation_energy_with_fermi_level_in_mid_gap_eV": 0.54, "growth_for_these_energies": {"favours_the_defect": "most", "chemical_potentials_from_elements_at_0_K_eV": {"P": 0.0, "Se": -0.2}, "in_equilibrium_with": ["elemental As", "elemental P"]}}, "bader_charges": {"method": "Bader's partition of r²SCAN+rVV10's density in our DFT code, on VASP's structures and spins, in units of e. They are usually much smaller than formal charges.", "by_the_cell's_charge": {"+1": {"guest": -0.07, "atom_that_it_replaces": -0.42, "nearest_neighbours": [{"element": "As", "count": 2, "mean_charge": 0.48, "in_the_perfect_crystal": 0.54}, {"element": "Se", "count": 1, "mean_charge": -0.31, "in_the_perfect_crystal": -0.42}]}, "−1": {"guest": -0.34, "atom_that_it_replaces": -0.42, "nearest_neighbours": [{"element": "As", "count": 3, "mean_charge": 0.48, "in_the_perfect_crystal": 0.54}]}}}, "second_code": {"method": "Our DFT code repeated the stable states in r²SCAN+rVV10 as single points on VASP's structures and spins, with its own PAW files and its own energies of the elements. It then searched each for a lower electronic state, with the spin free and the atoms held. The structures, the band edges, any change in a larger supercell and any hydrogen-like estimate are taken from the first calculation, so those aren't checked.", "levels_above_valence_band": {"(+1/−1)": {"VASP_eV": 0.16, "difference_as_percent_of_the_gap": 0.7}}, "formation_energy_from_the_elements_in_mid_gap": {"VASP_eV": 0.75, "dft_eV": 0.74, "difference_as_percent": -1.7}, "search_by_charge": {"+1": "It found no state more than 0.05 eV lower.", "−1": "It found no state more than 0.05 eV lower."}}}, "HSE06": {"method": {"name": "HSE06 supercell at one k-point, with the atoms relaxed from where r²SCAN+rVV10 left them after a search in PBEsol, and also from where the other hybrid did, and corrected for its size, with r²SCAN+rVV10's changes of energy in a larger supercell of 100 atoms at four k-points", "program": "Our DFT code, after the semilocal runs in VASP 6.6.1, with our own scripts for the search, the relaxations and the size correction", "known_error": "As it's run here, 22 levels of single acceptors were 0.12 eV from measured ones on average, or 29% of their mean depth. It gave no value for 2 more, which may be the harder ones. For impurities of all sorts it missed our pass mark in Ge, since it lacked over a fifth of the levels and it often mistook the change from one guest to another: 30 levels were 24% of the gap off on average, and mostly too high. The tests of the method as it's run here weren't blind: the calculation, and our rules for which values count, were refined after results on those cases had been seen, though nothing was fitted to them."}, "values": {"host_band_gap_eV": 1.02, "stable_charges": [1, -1], "transition_levels": [{"charges": "+1/-1", "above_valence_band_eV": 0.23, "below_conduction_band_eV": 0.79}]}}, "DD-RSH-CAM": {"method": {"name": "DD-RSH-CAM supercell at one k-point, with the atoms relaxed from where r²SCAN+rVV10 left them after a search in PBEsol, and also from where the other hybrid did, and corrected for its size, with r²SCAN+rVV10's changes of energy in a larger supercell of 100 atoms at four k-points", "program": "Our DFT code, after the semilocal runs in VASP 6.6.1, with our own scripts for the search, the relaxations and the size correction", "known_error": "As it's run here, 20 levels of single acceptors were 0.53 eV from measured ones on average, or 122% of their mean depth, and mostly too deep. We count that as a miss. It gave no value for 4 more, which may be the harder ones. For impurities of all sorts it missed our pass mark in Ge, since it lacked over a fifth of the levels and it often mistook the change from one guest to another: 30 levels were 23% of the gap off on average, and mostly too high. The tests of the method as it's run here weren't blind: the calculation, and our rules for which values count, were refined after results on those cases had been seen, though nothing was fitted to them."}, "values": {"host_band_gap_eV": 0.94, "stable_charges": [1, -1], "transition_levels": [{"charges": "+1/-1", "above_valence_band_eV": 0.18, "below_conduction_band_eV": 0.76}]}}}, "formation_energy_from_the_elements_in_mid_gap": {"about": "The guest comes from its element at 0 K, and any atom that it replaces returns to its own, so no compound limits their chemical potentials. The Fermi level is in the middle of HSE06's gap, and each method has its own lowest charge there. The elements have r²SCAN's structures and magnetic orders in each method, but for weak moments and moves worth under 0.05 eV, and any change that r²SCAN found in a larger supercell is added in each. Unless it's noted otherwise, the r²SCAN and rev-vdW-DF2 values are VASP's, shifted by our DFT code's difference from it on single points in r²SCAN. The HSE06 value comes from the same code and supercells as its levels, with no dispersion forces. The rev-vdW-DF2 value comes from single points in VASP on r²SCAN's structures and spins, at each charge within 0.5 eV of the lowest in r²SCAN. HSE06's and rev-vdW-DF2's formation energies haven't been checked against measurements.", "r²SCAN+rVV10": {"program": "VASP, shifted towards our DFT code", "charge": -1, "energy_eV": 0.74}, "HSE06": {"program": "our DFT code", "charge": -1, "energy_eV": 0.59, "by_charge_with_fermi_level_at_valence_band_top_eV": {"+1": 0.65, "−1": 1.1}}, "rev-vdW-DF2": {"program": "VASP, shifted towards our DFT code", "charge": -1, "energy_eV": 0.87}, "agreement": {"on_the_sign": "they agree", "spread_eV": 0.28, "spread_as_percent_of_the_mean_size": 38}}, "explaining_quantities": {"about": "These are for the first supercell, and the charges that came out stable, except those whose energy is only an estimate. Each functional relaxes from the last one's structure, and stops once it's predicted to gain under 8 meV more (16 in r²SCAN, after its first step), so distances may be a few hundredths of an Å off its own minimum, or still the last one's. One k-point can split bonds that should be equal, by as much as 6% for a soft centre in a narrow gap, and so a splitting of that size doesn't show a real distortion. A guest's move off its site may be false too. Orbitals are Kohn–Sham ones at the supercell's one k-point, which misses the band edges, and count from that functional's own valence-band top with no correction for the cell's charge, so they aren't transition levels. The nearest atoms needn't all be bonded.", "host_band_edges_on_r²SCAN+rVV10's_structure_with_the_mean_potentials_aligned": {"r²SCAN+rVV10": {"valence_band_top_eV": 0.0, "conduction_band_bottom_eV": 0.74}, "HSE06": {"valence_band_top_eV": -0.15, "conduction_band_bottom_eV": 0.91}}, "host_static_permittivity_in_r²SCAN_principal_values": [13.2, 77.5, 100.7], "r²SCAN+rVV10": {"moments_and_shares": "within VASP's atomic spheres", "nearest_atoms_of_the_replaced_atom_Å": {"As": [2.4, 2.76, 2.76]}, "by_charge": {"+1": {"nearest_atoms_Å": {"Se": [2.3], "As": [2.4, 2.49]}, "guest_off_its_site_Å": 0.79, "largest_move_of_a_host_atom_Å": 0.68, "the_cell's_moment_μB": 0, "highest_filled_orbital": {"eV": -0.12, "percent_on_the_guest": 4}, "lowest_empty_orbital": {"eV": 0.96, "percent_on_the_guest": 4}}, "-1": {"nearest_atoms_Å": {"As": [2.37, 2.42, 2.42]}, "guest_off_its_site_Å": 0.28, "largest_move_of_a_host_atom_Å": 0.63, "the_cell's_moment_μB": 0, "highest_filled_orbital": {"percent_on_the_guest": 2}, "lowest_empty_orbital": {"eV": 1.07, "percent_on_the_guest": 0}}}}, "HSE06": {"moments_and_shares": "Hirshfeld's and Voronoi's, in our DFT code", "nearest_atoms_of_the_replaced_atom_Å": {"As": [2.38, 2.76, 2.76]}, "by_charge": {"+1": {"nearest_atoms_Å": {"Se": [2.29], "As": [2.4, 2.43]}, "guest_off_its_site_Å": 0.83, "largest_move_of_a_host_atom_Å": 0.72, "the_cell's_moment_μB": 0, "highest_filled_orbital": {"eV": -0.17, "percent_on_the_guest": 4}, "lowest_empty_orbital": {"eV": 1.35, "percent_on_the_guest": 4}}, "-1": {"nearest_atoms_Å": {"As": [2.37, 2.39, 2.39]}, "guest_off_its_site_Å": 0.18, "largest_move_of_a_host_atom_Å": 0.76, "the_cell's_moment_μB": 0, "highest_filled_orbital": {"eV": -0.21, "percent_on_the_guest": 2}, "lowest_empty_orbital": {"eV": 1.43, "percent_on_the_guest": 1}}}}, "DD-RSH-CAM": {"moments_and_shares": "Hirshfeld's and Voronoi's, in our DFT code", "nearest_atoms_of_the_replaced_atom_Å": {"As": [2.39, 2.76, 2.76]}, "by_charge": {"+1": {"nearest_atoms_Å": {"Se": [2.31], "As": [2.4, 2.46]}, "guest_off_its_site_Å": 0.81, "largest_move_of_a_host_atom_Å": 0.68, "the_cell's_moment_μB": 0, "highest_filled_orbital": {"eV": -0.15, "percent_on_the_guest": 4}, "lowest_empty_orbital": {"eV": 1.24, "percent_on_the_guest": 5}}, "-1": {"nearest_atoms_Å": {"As": [2.37, 2.41, 2.41]}, "guest_off_its_site_Å": 0.24, "largest_move_of_a_host_atom_Å": 0.65, "the_cell's_moment_μB": 0, "highest_filled_orbital": {"eV": -0.2, "percent_on_the_guest": 3}, "lowest_empty_orbital": {"eV": 1.35, "percent_on_the_guest": 1}}}}}, "structure": {"host": {"relaxed_in": "r²SCAN+rVV10", "relaxed_by": "our DFT code", "cell": {"a": 13.681, "b": 3.733, "c": 9.505, "beta": 94.74}, "sites": [["As", "4i", 0.1153, 0, 0.4327], ["As", "4i", 0.2954, 0, 0.8623], ["Se", "4i", 0.131, 0, 0.966], ["Se", "4i", 0.2728, 0, 0.3345], ["Se", "4i", 0.4666, 0, 0.7111]], "starting_structure": "a measured one from the Crystallography Open Database"}, "defect_in_r²SCAN+rVV10": {"supercell_vectors_Å": [[-0.808, 0.0, 9.471], [6.841, -9.333, 0.016], [6.841, 9.333, 0.016]], "the_16_nearest_atoms_from_the_guest_by_charge_Å": {"+1": [["Se", -0.35, -1.38, 1.81], ["As", -2.35, 0.42, 0.29], ["As", 1.27, 1.8, 1.16], ["As", -0.53, -1.57, -2.48], ["As", 2.11, -1.73, 1.51], ["Se", -0.64, 2.18, 2.57], ["As", -0.49, 2.22, -2.72], ["Se", -3.03, -1.49, -1.13], ["Se", 0.17, -3.48, -0.81], ["Se", 2.66, 0.27, 2.7], ["Se", -2.95, 2.21, -1.25], ["As", -2.03, -3.41, 0.23], ["Se", 0.27, 3.95, -0.58], ["Se", 3.88, 0.33, -1.09], ["Se", 1.83, -1.57, -3.38], ["As", 0.21, 0.36, 4.35]], "-1": [["As", -2.24, 0.0, 0.78], ["As", 1.01, -1.64, 1.46], ["As", 1.01, 1.65, 1.46], ["As", -0.68, 1.9, -2.27], ["As", -0.68, -1.91, -2.27], ["Se", -0.97, 1.9, 2.81], ["Se", -0.96, -1.91, 2.82], ["Se", 3.51, 0.0, -0.71], ["Se", -3.14, 1.79, -0.73], ["Se", -3.13, -1.81, -0.73], ["Se", 2.19, 0.0, 2.99], ["Se", -0.02, 3.78, -0.24], ["Se", -0.01, -3.79, -0.25], ["Se", -1.56, -0.01, -3.78], ["Se", 1.67, 1.86, -3.28], ["Se", 1.68, -1.87, -3.28]]}}}, "notes": {"on all the methods": ["Charges from +1 to −1 were calculated, in a supercell of 50 atoms whose images lie 9.5 Å apart. There, at one mean-value k-point, away from Γ, VASP relaxed 90 defect structures with PBEsol, and then, with r²SCAN+rVV10, the best at each charge that the defect held. A relaxation stops, often at its first step in the second functional, once it is predicted to gain under 4 meV more in the first or 8 meV in the second (16 after its first step), and that gain is counted. One that runs out of steps may have up to 50 meV left. The size correction (after Kumagai and Oba) uses a static permittivity of 13 to 101 by axis. Of the structures in PBEsol, 24 began from random distortions on the reported site, at charges of +1 and −1, and nine of these came to no usable end. Where PBEsol left other forms near the best there, the lowest few were relaxed in r²SCAN+rVV10 too. Last, two in PBEsol began from the best structure of a nearby charge. That stage, with its finds carried to nearby charges, lowered the first supercell's own state by 0.13 eV at −1. Since the first supercell's size can decide between close structures, one more of them, at a charge of −1, was relaxed in r²SCAN+rVV10 in a larger one too. No clearly lower state came of that. Each of three sites of Se had its own search through the charges. The numbers here are for the site Se2, on which the defect costs least in r²SCAN+rVV10, to within 0.05 eV, at a charge of +1.", "The levels on the other sites are only for information, and are from r²SCAN+rVV10's energies in the first supercell, counted from HSE06's valence-band top. On Se3 it costs 0.03 eV more in mid-gap, and has (+1/−1) at 0.06 eV. On Se1 it costs 0.23 eV more in mid-gap, and has (+1/−1) at 0.17 eV.", "Only the nearest neighbours are listed, so longer bonds may be left out.", "An element's sites are numbered in the order in which the structure lists them.", "Every value leaves out spin–orbit coupling, which in r²SCAN+rVV10 hardly changes the host's gap.", "The host was relaxed with its symmetry kept. On a coarser k-mesh that both codes took, VASP's gap with the supercell's PAW files differs from our DFT code's in HSE06 by −0.013 eV (−1.2%), and in DD-RSH-CAM by +0.009 eV (+0.9%).", "DD-RSH-CAM's share of exact exchange comes from the electronic permittivity in r²SCAN, and wasn't made self-consistent. Fitted to the screening in the random-phase approximation on r²SCAN's bands, its inverse range is 1.22 Å⁻¹.", "The search can still miss a lower structure. In 91 settled defects of a random sample, twelve further random starting structures at each charge that they held lowered the least energy at some Fermi level by over 0.1 eV in 11, in r²SCAN's first supercell. The median of those falls was 0.4 eV (17% of the gap), and the largest 1.9 eV. Counting unstable charges too, 27 of 424 states fell by over 0.1 eV. This record's values include no such further random structures.", "At a charge of −1, the stage with random starts replaced the search's earlier state, for a gain of under 0.5 eV. That earlier state may not have gone on to any larger supercell or hybrid, where it could be the lower. ", "To scale any error here, 0.1 eV is 9.4% of this crystal's gap in HSE06. The tests and other runs of ours that the methods' notes cite mostly used earlier builds of the programs."], "on r²SCAN+rVV10": ["Aligned by the mean electrostatic potential, HSE06's valence-band top lies 0.15 eV below r²SCAN+rVV10's, and its conduction-band bottom 0.17 eV above r²SCAN+rVV10's, whose gap is 0.74 eV with the supercell's settings. Unless it is said below, a deep level stays put while those edges move, so its depth changes by that edge's shift.", "With r²SCAN+rVV10, VASP also relaxed the states that are stable or nearly so in a larger supercell, of 100 atoms whose images lie 13.7 Å apart, and corrected them likewise. That changed their energies by +0.15 eV at +1 and +0.15 eV at −1. In that cell they and the perfect crystal were last relaxed with four k-points in place of one, which by itself changed their energies by up to 0.03 eV. The results include those changes, while the structures are the first cell's. Any other charge takes the change of the nearest one that was repeated. Counting from the valence-band top, the first cell alone gave (+1/−1) at 0.16 eV. A still larger cell might move the formation energy by up to as much again, either way.", "The level (+1/−1) takes more than one electron at once (negative U), and there the charge 0 lies 0.16 eV higher by a hydrogen-like estimate.", "At a charge of −1, it has 3 As at 2.37 to 2.42 Å, where Se had 3 As at 2.42 to 2.75 Å (of which 2 As are now 3.04 Å away), and lies 0.3 Å off the site. At a charge of +1, it has 1 Se at 2.30 Å and 2 As at 2.40 to 2.49 Å, where Se had 3 As at 2.42 to 2.75 Å (of which 2 As are now 2.99 to 3.55 Å away), and lies 0.8 Å off the site.", "The chemical potentials rest on energies at 0 K in r²SCAN+rVV10, by our DFT code, of the elements, the host and any competing phases, each relaxed within its symmetry and searched for lower magnetic states in small cells. Those phases were picked from lists of known and predicted crystals by earlier calculations and learned potentials' estimates, so one may have been missed. Unmeasured cells that seem to be only the host with a little of the guest weren't counted.", "By these energies, which may misrank them, this crystal lies at least 14 meV per atom above another form of its formula. Competing phases that are at least four fifths that formula were raised by as much for that part of their atoms, or that difference would count many times over."], "on HSE06": ["Our DFT code then relaxed the perfect cell and three of the defect's structures in HSE06, on the same lattice but without dispersion forces. The perfect cell's atoms moved by up to 0.03 Å, which gained 0.09 eV, and the defect's structures were given the same moves beforehand. The valence-band top and the gap of 1.02 eV are HSE06's by our DFT code for the crystal's own cell, whose atoms were relaxed likewise, but on a k-mesh and with its symmetry kept. That narrowed the gap by 0.04 eV.", "At each structure's end our DFT code searched for a lower electronic state, with the net spin free. The atoms were held in that search, so it can miss a state that is lower only once they have moved. For the states that count it found none more than 0.03 eV lower.", "At a charge of −1 the defect was also relaxed from the structure and spin that it has in DD-RSH-CAM, which gave no clearly lower state that it holds tightly.", "With r²SCAN+rVV10, VASP also relaxed the states that are stable or nearly so in a larger supercell, of 100 atoms whose images lie 13.7 Å apart, and corrected them likewise. That changed their energies by +0.15 eV at +1 and +0.15 eV at −1. In that cell they and the perfect crystal were last relaxed with four k-points in place of one, which by itself changed their energies by up to 0.03 eV. HSE06 wasn't run in that cell, and its energies at those charges are given the same changes. Any other charge takes the change of the nearest one that was repeated.", "As the Fermi level rises through the gap, the defect's charge goes from +1 to −1. (+1/−1) lies 0.23 eV above the valence-band top and 0.79 eV below the conduction-band bottom. It takes more than one electron at once (negative U), and there the charge 0 lies 0.22 eV higher by a hydrogen-like estimate.", "Counting from the valence-band top, the study from r²SCAN+rVV10's energies, in HSE06's gap of 1.06 eV on r²SCAN's structure, has (+1/−1) at 0.16 eV.", "At a charge of −1, it has 3 As at 2.37 to 2.39 Å, where Se had 3 As at 2.40 to 2.75 Å (of which 2 As are now 3.00 Å away), and 2 As atoms have moved 0.8 Å towards the defect's site. At a charge of +1, it has 1 Se at 2.29 Å and 2 As at 2.40 to 2.43 Å, where Se had 3 As at 2.40 to 2.75 Å (of which 2 As are now 3.04 to 3.61 Å away), and lies 0.8 Å off the site, and one As atom has moved 0.7 Å towards the defect's site.", "The defect's own relaxation in HSE06 gained 0.08 eV at +1 and 0.14 eV at −1."], "on DD-RSH-CAM": ["Our DFT code then relaxed the perfect cell and three of the defect's structures in DD-RSH-CAM, on the same lattice but without dispersion forces. The perfect cell's atoms moved by up to 0.02 Å, which gained 0.05 eV, and the defect's structures were given the same moves beforehand. The valence-band top and the gap of 0.94 eV are DD-RSH-CAM's by our DFT code for the crystal's own cell, whose atoms were relaxed likewise, but on a k-mesh and with its symmetry kept. That narrowed the gap by 0.02 eV. DD-RSH-CAM's share of exact exchange falls from 100% at short range to 6% at long range, which is the inverse of the crystal's electronic permittivity, and is half way between at 0.4 Å.", "At each structure's end our DFT code searched for a lower electronic state, with the net spin free. The atoms were held in that search, so it can miss a state that is lower only once they have moved. For the states that count it found none more than 0.03 eV lower.", "At a charge of −1 the defect was also relaxed from the structure and spin that it has in HSE06, which gave no clearly lower state that it holds tightly.", "With r²SCAN+rVV10, VASP also relaxed the states that are stable or nearly so in a larger supercell, of 100 atoms whose images lie 13.7 Å apart, and corrected them likewise. That changed their energies by +0.15 eV at +1 and +0.15 eV at −1. In that cell they and the perfect crystal were last relaxed with four k-points in place of one, which by itself changed their energies by up to 0.03 eV. DD-RSH-CAM wasn't run in that cell, and its energies at those charges are given the same changes. Any other charge takes the change of the nearest one that was repeated.", "As the Fermi level rises through the gap, the defect's charge goes from +1 to −1. (+1/−1) lies 0.18 eV above the valence-band top and 0.76 eV below the conduction-band bottom. It takes more than one electron at once (negative U), and there the charge 0 lies 0.17 eV higher by a hydrogen-like estimate.", "Counting from the valence-band top, the study from r²SCAN+rVV10's energies, in HSE06's gap of 1.1 eV, has (+1/−1) at 0.16 eV. That puts (+1/−1) 0.90 eV below HSE06's conduction-band bottom.", "At a charge of −1, it has 3 As at 2.37 to 2.41 Å, where Se had 3 As at 2.41 to 2.75 Å (of which 2 As are now 3.04 Å away). At a charge of +1, it has 1 Se at 2.31 Å and 2 As at 2.40 to 2.46 Å, where Se had 3 As at 2.41 to 2.75 Å (of which 2 As are now 3.01 to 3.56 Å away), and lies 0.8 Å off the site.", "The defect's own relaxation in DD-RSH-CAM gained 0.04 eV at +1 and 0.06 eV at −1."]}, "run_times": ["HSE06 single point, with a search for lower states, in our DFT code (50 atoms): 231 s on 8 vCPUs (AMD EPYC).", "HSE06 relaxation, with a search for lower states, in our DFT code, 5 runs (50 atoms): 121 to 1,384 s each on 8 vCPUs (AMD EPYC, Intel Xeon).", "HSE06 band edges of the host in our DFT code (10 atoms): 22 s on 16 vCPUs (AMD EPYC).", "HSE06 relaxation of the host's own cell in our DFT code (10 atoms): 69 s on 8 vCPUs (AMD EPYC).", "HSE06 band edges of the host in our DFT code (10 atoms): 39 s on 8 vCPUs (AMD EPYC).", "DD-RSH-CAM single point, with a search for lower states, in our DFT code (50 atoms): 186 s on 8 vCPUs (AMD EPYC).", "DD-RSH-CAM relaxation, with a search for lower states, in our DFT code, 4 runs (50 atoms): 165 to 774 s each on 8 vCPUs (AMD EPYC, Intel Xeon).", "DD-RSH-CAM band edges of the host in our DFT code (10 atoms): 30 s on 16 vCPUs (AMD EPYC).", "DD-RSH-CAM relaxation of the host's own cell in our DFT code (10 atoms): 66 s on 8 vCPUs (AMD EPYC).", "DD-RSH-CAM band edges of the host in our DFT code (10 atoms): 181 s on 8 vCPUs (Intel Xeon).", "HSE06 single point of a reference in our DFT code, 2 runs (3 to 4 atoms): 9 to 17 s each on 8 vCPUs (AMD EPYC).", "r²SCAN+rVV10 single point, with a search for lower states, in our DFT code, 3 runs (50 atoms): 43 to 147 s each on 8 vCPUs (AMD EPYC, Intel Xeon).", "r²SCAN+rVV10 single point of a reference in our DFT code, 2 runs (3 to 4 atoms): 3 to 10 s each on 8 vCPUs (AMD EPYC, Intel Xeon)."]}